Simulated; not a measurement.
{"formula": "CaFe2Si2B", "space_group": "P4/mmm", "property": "optical response and colour of a metal", "method": {"name": "r²SCAN", "program": "dft", "known_error": "In our tests on 21 metals, its reflectance near 633 nm missed the measured one by 4 percentage points in the median, but by 19 to 28 in copper, TiN and AuAl₂, and in an earlier test by 38 in VN."}, "notes": ["The spectrum is that of independent particles, without local fields or spin–orbit coupling. The free electrons' damping isn't calculated, but taken as 0.1 eV. The transitions between bands are smeared by 0.1 eV, and their lifetimes, which would smooth peaks and dips, are left out.", "A reflectance is a flat surface's at normal incidence, and the colour is that of its mirror reflection in daylight. They and ε are means over polarisations. The film is free-standing and has that mean ε, and the sunlight is AM1.5G. The sphere is far smaller than the wavelength, and a value for a range is a mean over photon energy. The dip is the lowest clear local minimum from 390 to 750 nm, and its place is only rough.", "These are the figures of the magnetic order that is given, and can change much with that order. The plasma energy and colour can be far off if the moments are false.", "The lowest plasmon is taken as the first energy at which ε₁ rises through zero with an ε₂ under 2, or under 5 if that zero is sharp. The strongest peak of energy loss can lie far higher. Over 8 eV ε₁ often grazes zero, so the plasmon can be many eV wide, and another zero could have counted. Its energy hasn't been tested against measurement.", "The remaining notes are on the crystal's structure and ground state.", "r²SCAN puts the magnetic metals Cr, Fe and Co too low in energy beside many of their compounds, so one that has been made can seem unstable, most of all where that element is among its competing phases.", "r²SCAN can give a metal moments that are too large, or that the real one lacks, and can choose the wrong order."], "values": {"unscreened_plasma_energy_of_free_electrons_eV": 2.9, "least_unscreened_plasma_energy_over_polarisations_eV": 1.52, "polarisation_of_plasmon_and_onset": "across c", "lowest_plasmon_eV": 17.49, "interband_onset_eV": null, "reflectance_percent": {"450 nm": 41, "550 nm": 40, "633 nm": 41, "650 nm": 41}, "permittivity_at_633_nm": {"ε1": 4.9, "ε2": 12}, "dip_in_reflectance": {"wavelength_nm": 470, "reflectance_percent": 39}, "interband_ε2": {"0.5 eV": 33, "0.75 eV": 34, "1 eV": 25, "1.25 eV": 21, "1.5 eV": 18, "2 eV": 12, "3 eV": 14, "5 eV": 11}, "colour_CIELAB": {"L*": 70, "a*": 1, "b*": -1, "C*": 1}, "sunlight_absorbed_by_an_opaque_piece_percent": 52, "daylight_through_a_10_nm_film_percent": 34, "width_of_hyperbolic_range_eV": 0.0, "absorption_of_a_small_sphere_in_water_um2_per_um3": {"400 to 700 nm": 13, "700 to 1350 nm": 7.0}, "mean_interband_ε2_from_800_to_2500_nm": 26}, "structure": {"cell": {"a": 3.973, "c": 5.231}, "sites": [["Ca", "1a", 0, 0, 0], ["Fe", "2e", 0, 0.5, 0.5], ["Si", "2h", 0.5, 0.5, 0.2397], ["B", "1b", 0, 0, 0.5]], "relaxed_in": "r²SCAN", "starting_structure": "a calculated one from the Alexandria database"}, "ground_state": {"method": "r²SCAN", "program": "dft", "energy_above_hull_meV_per_atom": 100, "magnetic_order": "antiferromagnetic"}, "notes_on_the_results": {"notes": ["The free electrons' plasma energy is 2.90 eV (3.4 across c and 1.5 along c). The plasmon is given for light polarised across c, where the crystal conducts best. That polarisation's ε₁ first rises through zero at 1.32 eV, but with an ε₂ of 18 that is too damped to count as a plasmon. The lowest zero that is sharp, or has little loss, is the plasmon at 17.49 eV.", "For light polarised across c, the ε₂ of the transitions between bands is already over 1 at 0.3 eV, the lowest energy that is looked at, so no onset is given. A clear window, in which it stays under 1 just above the plasmon, is looked for only where the plasmon lies under 5 eV.", "At 633 nm, depending on the polarisation, it reflects 39% across c and 43% along c, a contrast of 4 points.", "The absorption of a small sphere of it in water has no strong, clear peak between 0.5 and 5 eV, but rises to 45 μm² per μm³ by 5 eV. The sphere's plasmon needs ε₁ near −3.5 and a small ε₂.", "From 3.99 eV to 5.22 eV, ε₁ is negative for one polarisation and positive for another, and that is the widest of several such stretches. But to count as hyperbolic it has to be larger in size than ε₂ in both, and no such range is 0.05 eV wide. Within that stretch it comes nearest at 4.40 eV, where ε is 3.2 + 11i across c and −2.5 + 12i along c."]}, "run_times": {"this_property": ["r²SCAN single point with independent-particle optics (12 atoms, 588 k-points, 147-point k-mesh for the optics, 136 bands, k·p interpolation between the k-points, spin-polarised): 43 s on 16 vCPUs (AMD EPYC)."]}}